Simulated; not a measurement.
{"formula": "C6H4CoN4O2", "space_group": "P2_12_12_1", "property": "refractive index and optical absorption", "method": {"name": "r²SCAN+rVV10 by independent particles, moved to HSE06's gap, without excitons, local fields, phonons or spin–orbit coupling", "program": "dft", "known_error": "We have no test on magnets, and in our tests on 54 other crystals with direct gaps over 1.2 eV, it missed the refractive index measured below the gap by 3% on average."}, "notes": ["The onsets share the error of HSE06's gap. In our tests on 44 magnetic insulators of 3d metals, HSE06 missed the measured gap, mostly an edge of absorption, by 0.7 eV on average, and was usually too wide.", "Coordinates of k are in the reciprocal axes of the conventional cell.", "The remaining notes are on the crystal's structure and ground state.", "r²SCAN makes azides too stable beside N₂. So an azide can seem stable though the real one would release energy by giving off N₂.", "Without a U, the gap in r²SCAN+rVV10 of a compound with moments on an open d shell can be several times too narrow.", "r²SCAN+rVV10 can choose the wrong magnetic order, or give one to a crystal that really has none."], "caution": "Some of these results are doubtful; see the notes after them.", "structure": {"cell": {"a": 5.948, "b": 9.765, "c": 12.542}, "sites": [["Co", "4a", 0.1901, 0.1797, 0.4924], ["C", "4a", 0.0214, 0.5411, 0.4873], ["C", "4a", 0.0599, 0.6431, 0.8144], ["C", "4a", 0.0532, 0.609, 0.698], ["C", "4a", 0.0991, 0.0125, 0.8391], ["C", "4a", 0.178, 0.6384, 0.5179], ["C", "4a", 0.1967, 0.6718, 0.6251], ["O", "4a", 0.0935, 0.0912, 0.6281], ["O", "4a", 0.2123, 0.7217, 0.846], ["N", "4a", 0.1151, 0.6853, 0.0743], ["N", "4a", 0.1125, 0.9773, 0.9421], ["N", "4a", 0.1383, 0.6739, 0.1697], ["N", "4a", 0.1616, 0.6606, 0.2596], ["H", "4a", 0.0031, 0.5105, 0.4047], ["H", "4a", 0.2097, 0.9598, 0.7843], ["H", "4a", 0.18, 0.2548, 0.153], ["H", "4a", 0.2159, 0.3151, 0.9579]], "relaxed_in": "r²SCAN+rVV10", "starting_structure": "a measured one from the Crystallography Open Database"}, "values": {"refractive_index_at_long_wavelengths": 1.79, "electronic_permittivity": 3.19, "refractive_index_at_589_nm": 1.83, "refractive_index_at_589_nm_by_polarisation": {"along a": 1.73, "along b": 1.66, "along c": 2.06}, "birefringence_at_long_wavelengths": 0.371, "birefringence_at_589_nm": 0.4, "abbe_number": 27, "onset_of_direct_absorption_at_1_per_μm_eV": 3.8, "onset_above_band_gap_eV": 0.02, "onset_of_direct_absorption_at_10_per_μm_eV": 4.67, "direct_absorption_at_589_nm_per_μm": 0, "efficiency_of_an_ideal_solar_cell_0.5_μm_thick_by_direct_absorption_percent": 0.2}, "ground_state": {"method": "r²SCAN+rVV10", "program": "dft", "energy_above_hull_meV_per_atom": 276, "magnetic_order": "antiferromagnetic"}, "notes_on_the_results": {"notes": ["Every transition is moved up by 2.15 eV, which makes the least direct gap 3.80 eV, as in HSE06. That is also its band gap, to within 0.02 eV.", "The transition across r²SCAN+rVV10's least direct gap, at the zone-boundary point k = (0, 0.5, 0), is weak: its Kane energy 2|p|²/m is 0.03 eV, as a mean over polarisations (0.08 along a, 0.00 along b and 0.00 along c). The first transition at that point whose mean Kane energy is 1 eV or more lies 2.88 eV higher.", "Some polarisation reaches 1 per μm at 3.80 eV, and at 3.98 eV all of them do, a spread of 0.18 eV. By axis, it is first reached at 3.80 eV along a, 3.98 eV along b and 3.87 eV along c.", "Up to 11 eV, the mean ε₂, smoothed by 0.1 eV, has 6 peaks, of which the lowest in energy and the most prominent are 0.30 at 4.0 eV, 1.6 at 5.4 eV, 4.9 at 6.7 eV and 4.7 at 7.7 eV.", "The shift exceeds the gap that it corrects, so the strength of the absorption near the edge is uncertain. Where that absorption is strong, the index is uncertain too, even at long wavelengths. In a magnet one shift for all transitions is crude, and those within an ion's own shell, which colour many such crystals, are missing.", "The remaining notes are on the crystal's structure and ground state.", "Its volume ends 6% smaller than in the measured structure from which it began."]}, "run_times": {"this_property": ["HSE06 single point with band energies (68 atoms, 18 k-points, bands at 7 k-points, spin-polarised): 3.1 min on 32 vCPUs (AMD EPYC).", "r²SCAN+rVV10 single point with independent-particle optics (68 atoms, 60 k-points, 30-point k-mesh for the optics, 345 bands, k·p interpolation between the k-points, spin-polarised): 3.5 min on 16 vCPUs (AMD EPYC).", "r²SCAN+rVV10 single point with independent-particle optics (68 atoms, 60 k-points, 1 k-point for the optics, 110 empty bands, spin-polarised): 5.7 min on 16 vCPUs (AMD EPYC).", "Together these used 4.1 vCPU-hours."]}}